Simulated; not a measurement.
{"formula": "Ba3ZnTa2O9", "space_group": "P-3m1", "property": "Seebeck coefficient against doping and temperature", "of": {"carriers": "electrons"}, "method": {"name": "Boltzmann equation at a constant relaxation time, on HSE06's bands with spin–orbit coupling, as our own script fitted them to its levels and r²SCAN's", "program": "The DFT code and BoltzTraP2 26.3.1", "known_error": "In our only tests with gaps over 1 eV in r²SCAN, on three oxides and TiCoSb, whose gaps reach 2.2 eV, it fell short of all 14 measured coefficients, typically by a third."}, "notes": ["BoltzTraP2 interpolated the bands from 133 k-points that symmetry leaves distinct, and misses further points near the edges by about 5 meV.", "Each mass is that of one parabolic band with as many electrons and the same conductivity or Seebeck coefficient.", "The values without an axis are for grains of all orientations side by side.", "While one sign of carrier conducts, the coefficient depends on how the relaxation time changes with energy, and not on its length. The second set of values has scattering in proportion to the density of states, which in doped crystals missed measurements by more, nearly always falling short, and sometimes had the wrong sign.", "Doping only moves the Fermi level in the static crystal's bands, which is crude at 10²¹ per cm³. Phonon drag and polarons are left out, and whether the crystal can be so doped or so heated isn't calculated.", "The remaining notes are on the crystal's structure and ground state.", "In a wide-gap oxide of Ti, V, Nb, Ta, Mo or W, the gap in r²SCAN is typically 0 to 15% below the measured edge of absorption, by our tests.", "With spin–orbit coupling a gap in r²SCAN is usually too narrow, so it needn't be nearer the real one than the gap without."], "structure": {"cell": {"a": 5.784, "c": 7.115}, "sites": [["Ba", "1a", 0, 0, 0], ["Ba", "2d", "1/3", "2/3", 0.3384], ["Zn", "1b", 0, 0, 0.5], ["Ta", "2d", "1/3", "2/3", 0.8245], ["O", "3e", 0.5, 0, 0], ["O", "6i", 0.1724, 0.8276, 0.6765]], "relaxed_in": "r²SCAN", "starting_structure": "a calculated one from the Materials Project"}, "values": {"net_doping_per_cm3": [1e+18, 1e+19, 1e+20, 1e+21], "seebeck_coefficient_microvolt_per_K": {"300 K": [-478, -284, -124, -72], "600 K": [-615, -419, -241, -126], "900 K": [-709, -511, -322, -166]}, "seebeck_coefficient_with_scattering_by_density_of_states_microvolt_per_K": {"300 K": [-412, -220, -60, -15], "600 K": [-512, -315, -132, -35], "900 K": [-585, -388, -199, -69]}, "seebeck_coefficient_by_axis_microvolt_per_K": {"a": {"300 K": [-479, -285, -124, -74], "600 K": [-617, -421, -243, -131], "900 K": [-713, -516, -326, -172]}, "c": {"300 K": [-478, -284, -124, -64], "600 K": [-609, -413, -233, -109], "900 K": [-691, -494, -303, -142]}}, "conductivity_over_relaxation_time_1e18_per_ohm_m_s": {"300 K": [0.03, 0.29, 2.6, 20], "600 K": [0.024, 0.24, 2.3, 19], "900 K": [0.021, 0.21, 2.0, 18]}, "conductivity_over_relaxation_time_by_axis_1e18_per_ohm_m_s": {"a": {"300 K": [0.035, 0.34, 3.0, 23], "600 K": [0.029, 0.28, 2.7, 23], "900 K": [0.025, 0.25, 2.4, 22]}, "c": {"300 K": [0.02, 0.2, 1.8, 13], "600 K": [0.016, 0.16, 1.5, 12], "900 K": [0.013, 0.13, 1.3, 10]}}, "fermi_level_above_the_conduction_band_bottom_eV": {"300 K": [-0.08, -0.02, 0.07, 0.24], "600 K": [-0.23, -0.1, 0.03, 0.22], "900 K": [-0.41, -0.23, -0.04, 0.18]}, "conductivity_mass_in_electron_masses": {"300 K": [0.95, 0.96, 1.1, 1.4], "600 K": [1.2, 1.2, 1.2, 1.5], "900 K": [1.4, 1.4, 1.4, 1.6]}, "seebeck_mass_in_electron_masses": {"300 K": [0.89, 0.9, 1.0, 2.5], "600 K": [1.3, 1.3, 1.5, 2.4], "900 K": [1.8, 1.8, 1.9, 2.4]}, "highest_power_factor_over_relaxation_time_1e10_W_per_m_K2_s": {"300 K": 10, "600 K": 30, "900 K": 49}, "doping_at_that_power_factor_per_cm3": {"300 K": 1e+21, "600 K": 1e+21, "900 K": 1e+21}, "seebeck_coefficient_at_that_power_factor_microvolt_per_K": {"300 K": -72, "600 K": -126, "900 K": -166}, "with_a_coefficient_of_at_least_100_microvolt_per_K": {"highest_power_factor_over_relaxation_time_1e10_W_per_m_K2_s": {"300 K": 4.5}, "doping_at_that_power_factor_per_cm3": {"300 K": 2e+20}, "seebeck_coefficient_at_that_power_factor_microvolt_per_K": {"300 K": -100}}, "gap_of_these_bands_eV": 4.91}, "ground_state": {"method": "r²SCAN", "program": "dft", "energy_above_hull_meV_per_atom": 0, "magnetic_order": "none"}, "notes_on_the_results": {"notes": ["The bands are r²SCAN's, corrected by a fit to HSE06's own levels at 48 k-points. Near the edges the fit misses a point that is left out of it by about 13 meV, on average.", "The bands have a gap of 4.91 eV, against a gap of 3.87 eV in r²SCAN with spin–orbit coupling.", "Within 0.3 eV of their bottom, the conduction bands have minima at Γ (one valley) and at Γ (one valley, 0.17 eV higher). Near the valence band's top the fit misses one of HSE06's own levels by 38 meV.", "The highest power factor is sought among the dopings of 10¹⁷ to 10²¹ per cm³ that give the coefficient the carriers' own sign, and leave the Fermi level within 0.5 eV of the gap. At 300, 600 and 900 K it is still rising at one of those limits. At 300 K its coefficient is under 100 μV/K in size, so the carriers' own conduction of heat would leave a poor thermoelectric."]}, "run_times": {"this_property": ["r²SCAN+SOC single point with band energies, 5 runs (15 atoms, 4×4×4 k-mesh): from 10 s (bands at 6 k-points) to 28 s (bands at 67 k-points) on 16 vCPUs (AMD EPYC), summing to 98 s.", "Gaussian-process model of a hybrid's correction to the bands, 4 runs: 2 s each on 4 vCPUs (AMD EPYC), summing to 8 s.", "HSE06+SOC single point with band energies, 3 runs (15 atoms, 18 k-points, light settings): from 73 s (bands at 12 k-points) to 1.8 min (bands at 18 k-points) on 16 vCPUs (AMD EPYC), summing to 4.5 min.", "BoltzTraP2, band interpolation and Boltzmann transport (15 atoms, 16 bands, 133 irreducible k-points): 7 s on 4 vCPUs (AMD EPYC).", "BoltzTraP2, band interpolation and search for valleys (15 atoms, 16 bands, 133 irreducible k-points): 2 s on 4 vCPUs (AMD EPYC).", "Together these used 99 vCPU-minutes."]}}